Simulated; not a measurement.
{"formula": "Au4ZnIn2Sn3", "space_group": "P3m1", "property": "band gap", "method": {"name": "HSE06, without phonons or spin–orbit coupling", "program": "dft", "known_error": "In our tests HSE06 closed several narrow gaps, of up to 0.3 eV, and an optical one of 0.75 eV. A zero can also be false where the real crystal has a lower symmetry."}, "structure": {"cell": {"a": 4.44, "c": 13.272}, "sites": [["Au", "1a", 0, 0, 0], ["Au", "1a", 0, 0, 0.2142], ["Au", "1b", "1/3", "2/3", 0.494], ["Au", "1b", "1/3", "2/3", 0.7062], ["Zn", "1a", 0, 0, 0.4189], ["In", "1b", "1/3", "2/3", 0.2919], ["In", "1b", "1/3", "2/3", 0.9235], ["Sn", "1a", 0, 0, 0.7829], ["Sn", "1c", "2/3", "1/3", 0.11], ["Sn", "1c", "2/3", "1/3", 0.5831]], "relaxed_in": "r²SCAN", "starting_structure": "a calculated one, made by putting other elements into a structure from the Materials Project or the Crystallography Open Database and relaxing it with the learned potential PET-OMat"}, "values": {"band_gap_eV": 0.0, "band_gap_with_spin_orbit_eV": null}, "ground_state": {"method": "r²SCAN", "program": "dft", "energy_above_hull_meV_per_atom": 23, "band_gap_eV": 0.0, "band_gap_with_spin_orbit_eV": 0.0, "magnetic_order": "none"}, "notes_on_the_results": {"notes": ["HSE06 with spin–orbit coupling wasn't run, since so plain a metal would have no gap with it either."]}, "run_times": {"this_property": ["HSE06 single point with band energies (10 atoms, 72 k-points, bands at 3 k-points): 60 s on 16 vCPUs (AMD EPYC)."]}}